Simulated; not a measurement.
{"formula": "MnFeSi4", "space_group": "P4/mmm", "property": "magnetocrystalline anisotropy and orbital moments", "method": {"name": "r²SCAN with spin–orbit coupling, in the projected form, by second variation, summed by tetrahedra", "program": "dft", "known_error": "On 20 ferromagnetic metals in our tests, given their measured structures and orders, it had the measured easy direction for 16 and the anisotropy constant within a factor of two for 10, but another order can reverse its sign. r²SCAN has no unique form for spins that can tilt. On 60 random magnets with small cells, in the DFT code but with smearing, older PAW data and coarser k-meshes, the spin–orbit part in its multicollinear form, which we trust less, differed from the projected form's by a median of 21%, and had the other sign for 6. In the projected form, second variation came within 10% of self-consistent runs for 56 of the 58 of those that had both."}, "notes": ["The anisotropy is for 0 K, and includes the dipolar energy. We haven't tested the orbital moments against measurements.", "The remaining notes are on the crystal's structure and ground state.", "r²SCAN puts the magnetic metals Cr, Fe and Co too low in energy beside many of their compounds, so one that has been made can seem unstable, most of all where that element is among its competing phases.", "r²SCAN can give a metal moments that are too large, or that the real one lacks, and can choose the wrong order."], "caution": "The crystal's structure or ground state is in some doubt; see the notes after the results.", "structure": {"cell": {"a": 2.713, "c": 10.212}, "sites": [["Mn", "1a", 0, 0, 0], ["Fe", "1b", 0, 0, 0.5], ["Si", "2h", 0.5, 0.5, 0.1358], ["Si", "2h", 0.5, 0.5, 0.3656]], "relaxed_in": "r²SCAN", "starting_structure": "a calculated one from the Materials Project"}, "values": {"anisotropy_constant_MJ_per_m3": -0.31, "anisotropy_energy_meV_per_magnetic_atom": -0.14, "easy_plane_at_right_angles_to": "c", "direction_is_clear_of_the_k_point_error": true, "spin_magnetisation_T": 0.14, "orbital_moments_μB": {"spins along c": {"Mn": 0.005, "Fe": -0.003}, "spins along a": {"Mn": 0.031, "Fe": -0.004}}}, "ground_state": {"method": "r²SCAN", "program": "dft", "energy_above_hull_meV_per_atom": 61, "magnetic_order": "ferromagnetic", "kind_of_order_is_decided_in_this_method": false}, "notes_on_the_results": {"notes": ["Spin–orbit coupling is added to the collinear state by second variation. In r²SCAN the spin moments within atomic spheres are Mn 0.75, Fe 0.21 μB.", "The spins lie in the plane at right angles to c. Along c they cost 0.143 meV per magnetic atom more, so K = −0.305 MJ/m³, to within about 0.008 from the k-points and how they are summed.", "In meV per magnetic atom, the energy along a less that along c is made of −0.138 from spin–orbit coupling in second variation with smearing, +0.001 from removing the smearing and −0.006 from the dipolar fields between the atoms (without a sample's shape). Half the change in each element's spin–orbit energy is Mn −0.126, Fe −0.010, Si −0.001. That splits what two elements cause together equally between them, and would add up to the first part if second order were exact.", "Orbital moments are means over a site's atoms, projected on orthogonalised (Löwdin) atomic orbitals, in second variation, and positive where parallel to the atom's spin.", "The anisotropy field 2|K|/M would be 5.4 T, but no field, magnetic hardness or energy product is given as a value where μ₀M is under 0.2 T.", "The dipolar part is summed over the spin density of the run without spin–orbit coupling. It leaves out each atom's field on itself, taking an atom to be all the points that lie nearest to it. With touching spheres as the atoms, it would be −0.005 meV per magnetic atom, in place of −0.006.", "In its projected form, r²SCAN sees the spin density only along the direction that is being tested, so a tilt of the spins away from that direction has no exchange field.", "The finest k-mesh has 5,184 points. The directions' energies are summed on it by tetrahedra, which have no smearing but converge more slowly with the k-mesh. The density, the spin and orbital moments and the elements' shares have a Gaussian smearing of 0.1 eV. The PAW data and the cutoff, of 561 eV, are the defaults of the DFT code.", "The remaining notes are on the crystal's structure and ground state.", "The magnetic order is undecided, since the lowest states are too close to rank with confidence."]}, "run_times": {"this_property": ["r²SCAN single point (6 atoms, 648 k-points, spin-polarised): 14 s on 4 vCPUs (Intel Xeon).", "NumPy and SciPy, dipolar sum over the spin density: 3 s on 4 vCPUs (Intel Xeon).", "r²SCAN single point with force-theorem magnetic anisotropy, continued from the converged state (6 atoms, 648 k-points, 5,184-point k-mesh for the non-self-consistent bands, spin-polarised): 90 s on 4 vCPUs (Intel Xeon).", "Together these used 7.1 vCPU-minutes."]}}